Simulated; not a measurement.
{"formula": "Nb4InC2Se", "space_group": "P-6m2", "property": "plasma frequency and Fermi velocity", "method": {"name": "r²SCAN", "program": "The DFT code and BoltzTraP2 26.3.1", "known_error": "In our tests on 28 metals, its plasma frequencies missed the measured ones by 13% in the median and were mostly too high, most of all in the magnets Fe and FeSn, at 1.7 and 2.6 times the measured."}, "notes": ["BoltzTraP2 interpolated the bands from 320 irreducible k-points. The sums over the Fermi surface are at 300 K, without spin–orbit coupling. The plasma frequency is Drude's, unscreened. All electrons are taken to have one mean free path λ, which isn't calculated. Correlations that make electrons heavier are left out."], "values": {"plasma_frequency_eV": 4.39, "rms_fermi_velocity_1e5_m_per_s": 5.39, "resistivity_times_mean_free_path_1e-16_ohm_m2": 14.6, "lowest_plasma_frequency_eV": 2.28, "highest_plasma_frequency_eV": 5.13, "resistivity_times_mean_free_path_along_best_axis_1e-16_ohm_m2": 11.1, "resistivity_times_mean_free_path_along_worst_axis_1e-16_ohm_m2": 40.8}, "structure": {"cell": {"a": 3.274, "c": 13.18}, "sites": [["Nb", "2g", 0, 0, 0.3531], ["Nb", "2h", "1/3", "2/3", 0.1809], ["In", "1a", 0, 0, 0], ["C", "2i", "2/3", "1/3", 0.2653], ["Se", "1d", "1/3", "2/3", 0.5]], "relaxed_in": "r²SCAN", "starting_structure": "a calculated one from the Open Quantum Materials Database"}, "ground_state": {"method": "r²SCAN", "program": "dft", "energy_above_hull_meV_per_atom": 43, "magnetic_order": "none"}, "notes_on_the_results": {"notes": ["The plasma frequency is 5.13 eV in the ab plane and 2.28 along c, with a root mean square of 4.39. On their own k-mesh, these sums have 0.39 states per eV and atom at the Fermi level.", "The resistivity times λ is 11.1 × 10⁻¹⁶ Ω m² in the ab plane and 40.8 along c, with a harmonic mean of 14.6."]}, "run_times": {"this_property": ["r²SCAN single point with band energies, 2 runs (8 atoms, 432 k-points): 16 s (bands at 72 k-points) and 16 s (bands at 132 k-points) on 4 vCPUs (AMD EPYC).", "r²SCAN single point with band energies, 3 runs (8 atoms, 432 k-points, bands at 320 k-points): 10 to 17 s each on 16 vCPUs (AMD EPYC), summing to 43 s.", "BoltzTraP2, band interpolation and Boltzmann transport, 3 runs (8 atoms, 5 bands): from 6 s (132 irreducible k-points) to 7 s (72 irreducible k-points) on 4 vCPUs (AMD EPYC), summing to 19 s.", "Together these used 15 vCPU-minutes."]}}